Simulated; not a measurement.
{"formula": "La3YNi8", "space_group": "R3m", "property": "plasma frequency and Fermi velocity", "method": {"name": "r²SCAN", "program": "The DFT code and BoltzTraP2 26.3.1", "known_error": "In our tests on 28 metals, its plasma frequencies missed the measured ones by 13% in the median and were mostly too high, most of all in the magnets Fe and FeSn, at 1.7 and 2.6 times the measured."}, "notes": ["BoltzTraP2 interpolated the bands from 132 irreducible k-points. The sums over the Fermi surface are at 300 K, without spin–orbit coupling. The plasma frequency is Drude's, unscreened. All electrons are taken to have one mean free path λ, which isn't calculated. Correlations that make electrons heavier are left out."], "structure": {"cell": {"a": 5.135, "c": 25.187}, "sites": [["La", "3a", 0, 0, 0], ["La", "3a", 0, 0, 0.1253], ["La", "3a", 0, 0, 0.5005], ["Y", "3a", 0, 0, 0.6249], ["Ni", "3a", 0, 0, 0.3121], ["Ni", "3a", 0, 0, 0.8128], ["Ni", "9b", 0.1662, 0.8338, 0.8977], ["Ni", "9b", 0.1681, 0.8319, 0.3944]], "relaxed_in": "r²SCAN", "starting_structure": "a calculated one from the Alexandria database"}, "values": {"plasma_frequency_eV": 3.03, "rms_fermi_velocity_1e5_m_per_s": 3.5, "resistivity_times_mean_free_path_1e-16_ohm_m2": 19.5, "lowest_plasma_frequency_eV": 2.89, "highest_plasma_frequency_eV": 3.09, "resistivity_times_mean_free_path_along_best_axis_1e-16_ohm_m2": 18.8, "resistivity_times_mean_free_path_along_worst_axis_1e-16_ohm_m2": 20.8}, "ground_state": {"method": "r²SCAN", "program": "dft", "energy_above_hull_meV_per_atom": 26, "magnetic_order": "none"}, "notes_on_the_results": {"notes": ["The plasma frequency is 3.09 eV in the ab plane and 2.89 along c, with a root mean square of 3.03. On their own k-mesh, these sums have 0.46 states per eV and atom at the Fermi level.", "The resistivity times λ is 18.8 × 10⁻¹⁶ Ω m² in the ab plane and 20.8 along c, with a harmonic mean of 19.5."]}, "run_times": {"this_property": ["r²SCAN single point with band energies (12 atoms, 256 k-points, bands at 58 k-points): 32 s on 4 vCPUs (AMD EPYC).", "r²SCAN single point with band energies, 2 runs (12 atoms, 256 k-points): 18 s (bands at 132 k-points) and 27 s (bands at 320 k-points) on 16 vCPUs (AMD EPYC).", "BoltzTraP2, band interpolation and Boltzmann transport, 2 runs (12 atoms, 11 bands): 4 s (58 irreducible k-points) and 4 s (132 irreducible k-points) on 4 vCPUs (AMD EPYC).", "Together these used 15 vCPU-minutes."]}}